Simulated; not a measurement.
{"formula": "LaB2C", "space_group": "R-3m", "property": "relaxed structure and formation energy", "method": {"name": "r²SCAN", "program": "dft", "known_error": "On alloys and other crystals with few anions or none in our tests, it missed measured formation enthalpies by 0.05 eV per atom and volumes by 1.5% on average. Its competing phases and elements may have used any of our builds. Put on one zero, their energies agreed within 0.13 meV per atom in nine of ten, but about one magnetic run in fifty ended in another state."}, "notes": ["A learned potential took the relaxation's first steps, and DFT finished it. No distortion of lower symmetry was looked for, except any that an order of spins or orbitals brings, so the crystal may be unstable against one.", "The hull is built from a list of measured and predicted phases of these elements, in the same method. Most of those were relaxed by a learned potential and then loosely by DFT, which in a few left the potential's cell as it was.", "The states at the Fermi level are averaged over about 0.1 eV.", "A label such as La1 counts that element's sites, in the structure's order.", "The formation energy is relative to double hcp La, α-rhombohedral B and graphite."], "values": {"formation_energy_eV_per_atom": -0.52, "energy_above_hull_meV_per_atom": 22, "cohesive_energy_eV_per_atom": 6.5, "band_gap_eV": 0.0, "states_at_fermi_level_per_eV_per_atom": 0.3, "unenhanced_sommerfeld_coefficient_mJ_per_K2_per_mol_of_atoms": 0.71, "density_g_per_cm3": 5.52, "volume_Å3_per_atom": 12.96, "magnetic_order": "none", "dimensions_of_bonding": 3, "is_polar": false, "nearest_neighbours_Å": {"B–C": 1.49, "La–C": 2.59}, "neighbours": {"La1": "6 C at 2.78 Å, 12 B at 3.15 Å and 8 La (2 at 3.70 and 6 at 3.89 Å)", "La2": "3 C at 2.59 Å, 12 B (6 at 2.94 and 6 at 2.99 Å) and 7 La (1 at 3.70, 3 at 3.89 and 3 at 3.92 Å)", "B": "1 C at 1.49 Å, 2 B at 1.87 Å and 6 La (2 at 2.94, 2 at 2.99 and 2 at 3.15 Å)", "C": "2 B at 1.49 Å (180° apart) and 4 La (2 at 2.59 and 2 at 2.78 Å)"}, "lowest_mixture_of_other_formulas": [{"formula": "LaBC", "space_group": "P2_12_12_1", "share_of_atoms": 0.375, "formation_energy_eV_per_atom": -0.489, "structure_is_from": "the Materials Project"}, {"formula": "LaB4", "space_group": "P4/mbm", "share_of_atoms": 0.312, "formation_energy_eV_per_atom": -0.623, "structure_is_from": "the Materials Project"}, {"formula": "LaB2C2", "space_group": "P4/mbm", "share_of_atoms": 0.312, "formation_energy_eV_per_atom": -0.525, "structure_is_from": "the Materials Project"}], "energy_above_that_mixture_meV_per_atom": 22}, "structure": {"cell": {"a": 6.715, "c": 11.953}, "sites": [["La", "3a", 0, 0, 0], ["La", "6c", 0, 0, 0.3099], ["B", "18g", 0.2778, 0, 0.5], ["C", "9d", 0.5, 0, 0.5]], "relaxed_in": "r²SCAN", "before_relaxation": {"source": "a calculated one, made by putting other elements into a structure from the Materials Project or the Crystallography Open Database and relaxing it with the learned potential PET-OMat", "space_group": "R-3m", "cell": {"a": 6.681, "c": 11.899}, "sites": [["La", "3a", 0, 0, 0], ["La", "6c", 0, 0, 0.3128], ["B", "18g", 0.2774, 0, 0.5], ["C", "9d", 0.5, 0, 0.5]]}}, "notes_on_the_results": {"notes": ["Through its 6 C, La1 shares faces with 2 La, and corners with 12 La (La–C–La 93 to 180°). Through its 3 C, La2 shares a face with 1 La, and corners with 6 La (La–C–La 93 to 180°). That count leaves out B.", "Learned potentials relaxed some other structures of this formula and put them higher, and DFT didn't calculate them, so one may still be lower. The nearest are in space groups Pbam and P4_2/mbc, and are estimated to lie about 55 and 60 meV per atom higher.", "The relaxed crystal is itself among the listed phases, one built by analogy with a form of CeB₂C.", "No moments survive from a start with parallel spins."]}, "run_times": {"relaxation_and_ground_state": ["The learned potential PET-MAD, first guess at the structure, which DFT may not use (12 atoms): 17 s on 4 vCPUs (AMD EPYC).", "r²SCAN single point, 4 runs (12 atoms): from 4 s (243 k-points, light settings) to 9 s (9×9×9 k-mesh) on 4 vCPUs, summing to 25 s.", "r²SCAN relaxation (12 atoms, 7×7×7 k-mesh, 5 steps): 9 s on 4 vCPUs (AMD EPYC).", "r²SCAN single point with band energies (12 atoms, 7×7×7 k-mesh, bands at 160 k-points): 42 s on 4 vCPUs (Intel Xeon Platinum 8375C).", "Together these used 6.2 vCPU-minutes."]}}